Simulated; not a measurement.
{"formula": "Ti6IrIn", "space_group": "Pm-3", "property": "magnetic moments under pressure", "method": {"name": "r²SCAN, from cells of slightly less and more volume with the shape and atoms relaxed, at 0 K", "program": "dft", "known_error": "In our tests of r²SCAN on three strongly magnetic metals, the net moment's fall with pressure was within 12% of the measured one in two of them, but three times too small in YFe₂, and in 29 crystals whose d ln m/d ln V was 1 or more, another meta-GGA found no magnetic order in half, and typically differed by a factor of two in the rest."}, "notes": ["The values leave out spin–orbit coupling."], "caution": "The crystal's structure or ground state is in some doubt; see the notes after the results.", "structure": {"cell": {"a": 5.112}, "sites": [["Ti", "6f", 0.2361, 0, 0.5], ["Ir", "1a", 0, 0, 0], ["In", "1b", 0.5, 0.5, 0.5]], "relaxed_in": "r²SCAN", "starting_structure": "a calculated one from the Open Quantum Materials Database"}, "values": {"log_moment_slope_with_log_volume": 4.81, "hydrostatic_bulk_modulus_GPa": 137}, "ground_state": {"method": "r²SCAN", "program": "dft", "energy_above_hull_meV_per_atom": 43, "magnetic_order": "antiferromagnetic"}, "notes_on_the_results": {"notes": ["With 2% less and more volume (steps of 0.02 in ln V), and the shape and atoms relaxed, in the same magnetic order, the pressure changes by +2.85 and −2.62 GPa, which is a bulk modulus of 137 GPa.", "The integral of the spin density's size, which is 0.28 μB per atom, changes by −9.78% when squeezed and by +9.44% when stretched, so d ln m/d ln V is 4.81.", "The remaining notes are on the crystal's structure and ground state.", "DFT often gives a metal weak moments that the real one lacks, so this one's may not be real.", "In its magnetic order, a distortion strains the crystal by up to 0.5% and shifts atoms by up to 0.01 Å, which is averaged out in the structure that is given."]}, "run_times": {"this_property": ["r²SCAN relaxation in a fixed cell, 7 runs (16 atoms, 7×7×7 k-mesh, spin-polarised): from 53 s (3 steps) to 2.9 min (2 steps) on 16 vCPUs, summing to 11 min."]}}